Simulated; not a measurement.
{"formula": "Tl3Y2NpS6", "space_group": "C2/m", "property": "refractive index and optical absorption", "method": {"name": "r²SCAN+rVV10 by independent particles, moved to HSE06's gap, without excitons, local fields, phonons or spin–orbit coupling", "program": "dft", "known_error": "We have no test on magnets, and in our tests on 54 other crystals with direct gaps over 1.2 eV, it missed the refractive index measured below the gap by 3% on average."}, "notes": ["In a magnet one shift for all transitions is crude, and those within an ion's own shell, which colour many such crystals, are missing. With Tl and Np, spin–orbit coupling could lower the edge by anything from almost nothing to about 1.2 eV, and no value from this spectrum is corrected for that. If p, d or f levels of Tl and Np form a band edge, spin–orbit coupling mixes them, which can brighten a weak or forbidden transition, though not one that parity forbids, and can shrink the spread between polarisations. r²SCAN+rVV10 misplaces the f levels of Np, so the transitions from or to them are unreliable.", "Spin–orbit coupling, which is left out, splits a partly filled f shell, and may change the gap and this spectrum markedly.", "The onsets share the error of HSE06's gap. We have no test on such magnets, and in our tests on four magnetic dioxides of actinides HSE06 missed the measured gap by 0.3 eV on average.", "The remaining notes are on the crystal's structure and ground state.", "A partly filled 5f shell has several states in r²SCAN, and a calculation can end in one that is up to 0.1 eV per atom above the lowest, with another gap and another ranking of the magnetic orders.", "The ground state's moments on neptunium are the spins alone, without the orbital moments that spin–orbit coupling brings. The real moments on neptunium, and their order, may be quite different, or they may vanish.", "r²SCAN puts the filled 5f levels of neptunium too high and the empty ones too low, so the real gap may be much wider than r²SCAN's.", "With spin–orbit coupling a gap in r²SCAN+rVV10 is usually too narrow, so it needn't be nearer the real one than the gap without.", "r²SCAN+rVV10 can choose the wrong magnetic order, or give one to a crystal that really has none."], "structure": {"cell": {"a": 6.995, "b": 12.112, "c": 7.785, "beta": 107.41}, "sites": [["Tl", "2a", 0, 0, 0], ["Tl", "4g", 0, 0.3343, 0], ["Y", "4h", 0, 0.1667, 0.5], ["Np", "2d", 0, 0.5, 0.5], ["S", "4i", 0.2272, 0, 0.7001], ["S", "8j", 0.2368, 0.3302, 0.7013]], "relaxed_in": "r²SCAN+rVV10", "starting_structure": "a calculated one from the Alexandria database"}, "values": {"refractive_index_at_long_wavelengths": 2.58, "electronic_permittivity": 6.66, "refractive_index_at_589_nm": 2.82, "refractive_index_at_589_nm_by_polarisation": {"perpendicular to the ab plane": 2.74, "at 30° from b": 2.86, "at 30° from a": 2.87}, "birefringence_at_long_wavelengths": 0.022, "birefringence_at_589_nm": 0.127, "abbe_number": null, "onset_of_direct_absorption_at_1_per_μm_eV": 2.44, "onset_above_band_gap_eV": 0.09, "onset_of_direct_absorption_at_10_per_μm_eV": 2.58, "direct_absorption_at_589_nm_per_μm": 0, "efficiency_of_an_ideal_solar_cell_0.5_μm_thick_by_direct_absorption_percent": 13.6}, "ground_state": {"method": "r²SCAN+rVV10", "program": "dft", "energy_above_hull_meV_per_atom": 4, "magnetic_order": "antiferromagnetic"}, "notes_on_the_results": {"notes": ["Every transition is moved up by 0.88 eV, which makes the least direct gap 2.36 eV, as in HSE06. That is also its band gap, to within 0.02 eV.", "The transition across r²SCAN+rVV10's least direct gap is forbidden or nearly so: its Kane energy 2|p|²/m is under 0.01 eV. The first transition at that point whose mean Kane energy is 1 eV or more lies 1.06 eV higher.", "Some polarisation reaches 1 per μm at 2.40 eV, and at 2.56 eV all of them do, a spread of 0.16 eV. The first polarisation lies at 38° from a and the last nearly perpendicular to the ab plane, 89° apart.", "Up to 9 eV, the mean ε₂, smoothed by 0.1 eV, has peaks of 2.9 at 2.7 eV and 14 at 5.3 eV.", "The mean index rises by 0.4681 from 656 to 486 nm, for an Abbe number of 3.9, which doesn't count, since the crystal absorbs at or near those wavelengths.", "Sunlight (AM1.5G) offers 8.3 mA/cm² above the band gap of 2.34 eV, of which a film 500 nm thick on a mirror, with no reflection at its front, absorbs 7.3. With only the radiative loss of a perfect absorber with that gap, a film's efficiency would be 13.6%."]}, "run_times": {"this_property": ["HSE06 single point with band energies, 2 runs (24 atoms, 18 k-points, bands at 8 k-points, spin-polarised): 18 to 21 min each on 32 vCPUs (Intel Xeon).", "PBEsol+U single point, 2 runs (24 atoms, 6 k-points, spin-polarised): 31 to 80 s each on 4 vCPUs (Intel Xeon).", "PBEsol+U search for the lowest filling of the orbitals (24 atoms, 6 k-points, spin-polarised, light settings): 2.3 min on 4 vCPUs (Intel Xeon).", "r²SCAN+rVV10 single point with independent-particle optics, 2 runs (24 atoms, 90 k-points, spin-polarised): 4.8 min (1 k-point for the optics, 81 empty bands) and 83 min (157 empty bands, k·p interpolation between the k-points) on 16 vCPUs (Intel Xeon).", "Together these used 45 vCPU-hours."]}}